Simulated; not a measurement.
{"formula": "Ba2ReO5", "space_group": "Pnma", "property": "altermagnetism and spin splitting", "method": {"name": "r²SCAN", "program": "dft", "known_error": "Its classing of a given order agreed with a second analysis for all 137 antiferromagnets in our tests, so it is as sure as the calculated order and structure."}, "notes": ["These values belong to the calculated collinear order, which may well not be the real one, and another order would have others.", "In the calculated order, spins are opposed in all of the Re–Re pairs at 4.14 Å and in none at 5.60 Å. The real crystal's pattern can be another.", "The values leave out spin–orbit coupling.", "The remaining notes are on the crystal's structure and ground state.", "The magnetic orders were compared without spin–orbit coupling, which is strong on Re, and can change which is lowest.", "r²SCAN can choose the wrong magnetic order, or give one to a crystal that really has none."], "caution": "The crystal's structure or ground state is in some doubt; see the notes after the results.", "structure": {"cell": {"a": 7.31, "b": 5.817, "c": 11.452}, "sites": [["Ba", "4c", 0.0315, 0.25, 0.2106], ["Ba", "4c", 0.3313, 0.25, 0.9224], ["Re", "4c", 0.3261, 0.25, 0.5646], ["O", "4a", 0, 0, 0], ["O", "4c", 0.226, 0.25, 0.4123], ["O", "4c", 0.4765, 0.25, 0.69], ["O", "8d", 0.1702, 0.0139, 0.6167]], "relaxed_in": "r²SCAN", "starting_structure": "a measured one from the Crystallography Open Database"}, "values": {"is_altermagnet": false, "largest_spin_moment_within_a_sphere_μB": 0.32, "best_other_order_less_best_altermagnet_meV_per_magnetic_atom": -8.9}, "ground_state": {"method": "r²SCAN", "program": "dft", "energy_above_hull_meV_per_atom": 0, "magnetic_order": "antiferromagnetic"}, "notes_on_the_results": {"notes": ["It isn't an altermagnet, since an inversion takes one spin's atoms to the other's, which makes the two spins' bands the same at every k-point. Of the orders that were searched, the best altermagnet lies 8.9 meV per Re higher. That compares the best order of each sort on the structure and k-points of the search's rougher runs, and so leaves out what each gains by relaxing.", "The remaining notes are on the crystal's structure and ground state.", "Against the structure on which the magnetic orders were first compared, the lowest one's relaxation strains the crystal by up to 2.0% and shifts atoms by up to 0.07 Å.", "Without a U, the gap in r²SCAN of a compound with moments on an open d shell can be several times too narrow."]}}